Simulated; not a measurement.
{"formula": "KGaAl2Br8", "space_group": "R-3", "property": "relaxed structure and formation energy", "method": {"name": "r²SCAN+rVV10", "program": "dft"}, "notes": ["A learned potential took the relaxation's first steps, and DFT finished it. No distortion of lower symmetry was looked for, except any that an order of spins or orbitals brings, so the crystal may be unstable against one.", "The hull is built from a list of measured and predicted phases of these elements, in the same method. Most of those were relaxed by a learned potential and then loosely by DFT, which in a few left the potential's cell as it was.", "A label such as Br1 counts that element's sites, in the structure's order.", "Our list of phases has no other structure of this formula, so none was compared.", "The gap of a halide in r²SCAN+rVV10 is typically 25 to 35% too narrow, by our tests."], "structure": {"cell": {"a": 6.852, "c": 28.527}, "sites": [["K", "3a", 0, 0, 0], ["Ga", "3b", 0, 0, 0.5], ["Al", "6c", 0, 0, 0.2557], ["Br", "6c", 0, 0, 0.3362], ["Br", "18f", -0.0058, 0.3716, 0.4373]], "relaxed_in": "r²SCAN+rVV10", "before_relaxation": {"source": "a calculated one from the Alexandria database", "space_group": "R-3", "cell": {"a": 7.036, "c": 30.22}, "sites": [["K", "3a", 0, 0, 0], ["Ga", "3b", 0, 0, 0.5], ["Al", "6c", 0, 0, 0.2543], ["Br", "6c", 0, 0, 0.331], ["Br", "18f", 0.0032, 0.371, 0.4371]]}}, "values": {"formation_energy_eV_per_atom": -1.284, "energy_above_hull_meV_per_atom": 23, "cohesive_energy_eV_per_atom": 3.22, "band_gap_eV": 4.1, "gap_is_direct": false, "least_direct_gap_eV": 4.26, "density_g_per_cm3": 3.44, "volume_Å3_per_atom": 32.22, "magnetic_order": "none", "dimensions_of_bonding": 3, "is_polar": false, "nearest_neighbours_Å": {"Al–Br": 2.3, "Ga–Br": 3.13, "K–Br": 3.65}, "neighbours": {"K": "12 Br (6 at 3.65 and 6 at 3.96 Å) [KBr₁₂ cuboctahedron]", "Ga": "6 Br at 3.13 Å [GaBr₆ octahedron]", "Al": "4 Br (1 at 2.30 and 3 at 2.31 Å) [AlBr₄ tetrahedron]", "Br1": "1 Al at 2.30 Å and 3 K at 3.96 Å", "Br2": "1 Al at 2.31 Å, 1 Ga at 3.13 Å (Al–Br–Ga 119°) and 1 K at 3.65 Å"}, "lowest_mixture_of_other_formulas": [{"formula": "KAlBr4", "space_group": "Pnna", "share_of_atoms": 0.5, "formation_energy_eV_per_atom": -1.573, "structure_is_by_analogy": true}, {"formula": "AlBr3", "space_group": "C2/m", "share_of_atoms": 0.333, "formation_energy_eV_per_atom": -1.246, "structure_is_by_analogy": true}, {"formula": "GaBr2", "space_group": "C2/m", "share_of_atoms": 0.125, "formation_energy_eV_per_atom": -0.838, "structure_is_from": "Alexandria"}, {"formula": "Ga", "share_of_atoms": 0.042}], "energy_above_that_mixture_meV_per_atom": 23}, "notes_on_the_results": {"notes": ["Through its 6 Br, Ga shares corners with 6 Al. Through its 4 Br, Al shares corners with 3 Ga. That count leaves out K.", "The formation energy is relative to bcc K, α-Ga, fcc Al and solid Br₂.", "The AlBr₃ in the mixture lies 26 meV per atom below a measured form, which is in space group P2_1/c (COD 1557154).", "No moments survive from a start with parallel spins.", "The band gap is indirect, from a point near k = (0.13, 0.13, 0.02) to the zone-boundary point k = (0, 0, 1.5). The least direct gap lies at the zone-boundary point k = (0, 0, 1.5). Here k is in the reciprocal axes of the conventional cell."], "on_the_method": {"known_error": "On compounds with a large volume per atom in our tests, it missed measured formation enthalpies by 0.06 eV per atom and volumes by 1.7% on average. Its competing phases and elements may have used any of our builds. Put on one zero, their energies agreed within 0.13 meV per atom in nine of ten, but about one magnetic run in fifty ended in another state."}}, "run_times": {"relaxation_and_ground_state": ["The learned potential PET-MAD, first guess at the structure, which DFT may not use (12 atoms): 8 s on 4 vCPUs (AMD EPYC).", "r²SCAN+rVV10 single point (12 atoms, 25 k-points, spin-polarised): 10 s on 4 vCPUs (Intel Xeon).", "r²SCAN+rVV10 relaxation, 2 runs (12 atoms): 5 s (108 k-points, 2 steps) and 10 s (25 k-points, 7 steps) on 16 vCPUs.", "r²SCAN+rVV10 single point with band energies (12 atoms, 32 k-points, bands at 52 k-points): 7 s on 16 vCPUs (Intel Xeon).", "r²SCAN+rVV10 single point with band energies (12 atoms, 32 k-points, bands at 18 k-points): 6 s on 4 vCPUs (AMD EPYC).", "Together these used 7.5 vCPU-minutes."]}}